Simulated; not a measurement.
{"formula": "Mn2NbSe6", "space_group": "C2/m", "property": "magnetic moments under pressure", "method": {"name": "r²SCAN+rVV10, from cells of slightly less and more volume with the shape and atoms relaxed, at 0 K", "program": "dft", "known_error": "In our tests of r²SCAN on three strongly magnetic metals, the net moment's fall with pressure was within 12% of the measured one in two of them, but three times too small in YFe₂, and in 29 crystals whose d ln m/d ln V was 1 or more, another meta-GGA found no magnetic order in half, and typically differed by a factor of two in the rest."}, "notes": ["Its molecules, chains or layers are only weakly bound to one another, so the modulus, and any slope per GPa, is rough.", "The remaining notes are on the crystal's structure and ground state.", "Without a U, r²SCAN+rVV10 can turn an insulating sulfide or selenide with moments into a metal, as r²SCAN did GaV₄S₈ in our tests, though most such metals had no gap in HSE06 either.", "r²SCAN+rVV10 can give a metal moments that are too large, or that the real one lacks, and can choose the wrong order."], "values": {"log_moment_slope_with_log_volume": 0.36, "hydrostatic_bulk_modulus_GPa": 30.2}, "structure": {"cell": {"a": 13.425, "b": 3.561, "c": 8.561, "beta": 106.36}, "sites": [["Mn", "4i", 0.3322, 0, 0.6672], ["Nb", "2a", 0, 0, 0], ["Se", "4i", 0.1448, 0, 0.5235], ["Se", "4i", 0.1967, 0, 0.1415], ["Se", "4i", 0.4735, 0, 0.2061]], "relaxed_in": "r²SCAN+rVV10", "starting_structure": "a calculated one from the Alexandria database"}, "ground_state": {"method": "r²SCAN+rVV10", "program": "dft", "energy_above_hull_meV_per_atom": 43, "magnetic_order": "ferromagnetic"}, "notes_on_the_results": {"notes": ["With 2% less and more volume (steps of 0.02 in ln V), and the shape and atoms relaxed, in the same magnetic order, the pressure changes by +0.66 and −0.55 GPa, which is a bulk modulus of 30.2 GPa. Each 1% of volume changes a by 0.59%, b by 0.15% and c by 0.42%, and the angles too.", "The integral of the spin density's size, which is 0.98 μB per atom, changes by −0.67% when squeezed and by +0.76% when stretched, so d ln m/d ln V is 0.36. The net moment changes by −0.019 and +0.022 μB per formula unit."]}, "run_times": {"this_property": ["r²SCAN+rVV10 relaxation in a fixed cell, 9 runs (9 atoms, 480 k-points, spin-polarised): from 35 s (2 steps) to 92 s (4 steps) on 16 vCPUs (AMD EPYC), summing to 8.6 min."]}}